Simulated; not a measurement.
{"formula": "BaSrAs2", "space_group": "P-62m", "property": "surface energy and band edges", "of": {"face": "(1 1 -2 0)", "terminations": ["2 Ba, with Ba at 0.33 Å beneath it as cut", "Sr, with 2 Sr at 0.30 Å beneath it as cut"]}, "method": {"name": "r²SCAN+rVV10 on a slab, with HSE06 for the band edges that are marked so", "program": "dft", "known_error": "In our tests on ten faces, ionisation energies were on average 0.4 eV off in HSE06 and 0.8 in r²SCAN, and up to 1.1 and 1.7 too low (MgO), and seven faces' affinities 0.3 and 0.4 eV off on average, and up to 0.9 and 1.2; the surface energy is untested."}, "notes": ["The band edges are the crystal's own, and leave out the face's states in the gap, which either side may hold.", "The cut breaks 6.4 Ba–As (3.29 to 3.35 Å) and 6.4 Sr–As (3.18 to 3.26 Å) bonds per nm², for the two new faces together.", "The slab's two sides differ, so its energy and stress are their means, and any pair of numbers is in the order of the terminations.", "The slab is bare and stoichiometric. A learned potential (PET-OMat) chose its cut and starting positions, from which r²SCAN+rVV10 relaxed it, with its middle held. A reconstruction may have been missed."], "caution": "The crystal's structure or ground state is in some doubt; see the notes after the results.", "values": {"mean_surface_energy_J_per_m2": 0.72, "ionisation_energy_eV": [1.8, 2.21], "electron_affinity_eV": [1.24, 1.65], "ionisation_energy_hse06_eV": [1.93, 2.35], "electron_affinity_hse06_eV": [1.02, 1.44], "filled_surface_states_above_valence_top_eV": 0.14, "mean_tensile_surface_stress_averaged_over_directions_N_per_m": 0.4, "outer_atoms_move_out_from_slab_middle_A": [{"Ba": -0.17}, {"Sr": -0.32}]}, "structure": {"cell": {"a": 8.446, "c": 6.439}, "sites": [["Ba", "3f", 0.3595, 0, 0], ["Sr", "3g", 0.6901, 0, 0.5], ["As", "2e", 0, 0, 0.1976], ["As", "4h", "1/3", "2/3", 0.3052]], "relaxed_in": "r²SCAN+rVV10", "starting_structure": "a calculated one from the Open Quantum Materials Database", "slab": {"atoms": 60, "thickness_A": 21.1, "surface_cell": {"a": 6.44, "b": 14.63, "gamma": 90.0}}}, "ground_state": {"method": "r²SCAN+rVV10", "program": "dft", "energy_above_hull_meV_per_atom": 3, "magnetic_order": "none"}, "notes_on_the_results": {"notes": ["Another cut of this face gives 0.84 J/m², as the mean of its two sides.", "The remaining notes are on the crystal's structure and ground state.", "At its size, the gap in r²SCAN+rVV10 is typically 20 to 40% too narrow, by our tests, and can be under half the real one."]}, "run_times": {"this_property": ["The learned potential PET-OMat, first guess at the structure, which DFT may not use (12 atoms): 9 s on 4 vCPUs (AMD EPYC).", "The learned potential PET-OMat, screening and relaxations of candidate slabs, 3 runs (at most 128 atoms): from 48 s (1 face) to 5.3 min (12 faces) on 16 vCPUs (AMD EPYC), summing to 7.1 min.", "r²SCAN+rVV10 single point, 25 runs: from 18 s (36 atoms, 6 k-points, cell with vacuum) to 14 min (120 atoms, 24 k-points, cell with vacuum) on 16 vCPUs (AMD EPYC), summing to 69 min.", "r²SCAN+rVV10 single point, 5 runs: from 27 s (24 atoms, 6 k-points, cell with vacuum) to 60 s (24 atoms, 48 k-points) on 4 vCPUs (AMD EPYC), summing to 3.3 min.", "r²SCAN+rVV10 relaxation in a fixed cell, 12 runs (cell with vacuum): from 32 s (24 atoms, 12 k-points, 6 steps) to 7.7 min (72 atoms, 6 k-points, 11 steps) on 16 vCPUs (AMD EPYC), summing to 34 min.", "r²SCAN+rVV10 single point with band energies, 3 runs (cell with vacuum): from 61 s (36 atoms, 20 k-points, bands at 16 k-points) to 12 min (120 atoms, 6 k-points, bands at 14 k-points) on 16 vCPUs (AMD EPYC), summing to 15 min.", "r²SCAN+rVV10 single point with band energies (12 atoms, 80 k-points, bands at 1 k-point): 19 s on 4 vCPUs (AMD EPYC).", "HSE06 single point with band energies (12 atoms, 80 k-points, bands at 2 k-points): 58 s on 16 vCPUs (AMD EPYC).", "HSE06 single point, 5 runs (cell with vacuum): from 63 s (24 atoms, 6 k-points) to 10 min (72 atoms, 4 k-points) on 16 vCPUs (AMD EPYC), summing to 27 min.", "Together these used 41 vCPU-hours.", "These runs were for 5 cuts of its faces together."]}}